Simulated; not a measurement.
{"formula": "MgCoGa5", "space_group": "P4/mmm", "property": "optical response and colour of a metal", "method": {"name": "r²SCAN", "program": "dft", "known_error": "In our tests on 21 metals, its reflectance near 633 nm missed the measured one by 4 percentage points in the median, but by 19 to 28 in copper, TiN and AuAl₂, and in an earlier test by 38 in VN."}, "notes": ["The spectrum is that of independent particles, without local fields or spin–orbit coupling. The free electrons' damping isn't calculated, but taken as 0.1 eV. The transitions between bands are smeared by 0.1 eV, and their lifetimes, which would smooth peaks and dips, are left out.", "A reflectance is a flat surface's at normal incidence, and the colour is that of its mirror reflection in daylight. They and ε are means over polarisations. The film is free-standing and has that mean ε, and the sunlight is AM1.5G. The sphere is far smaller than the wavelength, and a value for a range is a mean over photon energy. The dip is the lowest clear local minimum from 390 to 750 nm, and its place is only rough.", "The lowest plasmon is taken as the first energy at which ε₁ rises through zero with an ε₂ under 2, or under 5 if that zero is sharp. The strongest peak of energy loss can lie far higher. Over 8 eV ε₁ often grazes zero, so the plasmon can be many eV wide, and another zero could have counted. Its energy hasn't been tested against measurement.", "The remaining notes are on the crystal's structure and ground state.", "r²SCAN puts the magnetic metals Cr, Fe and Co too low in energy beside many of their compounds, so one that has been made can seem unstable, most of all where that element is among its competing phases."], "structure": {"cell": {"a": 4.125, "c": 6.572}, "sites": [["Mg", "1a", 0, 0, 0], ["Co", "1b", 0, 0, 0.5], ["Ga", "1c", 0.5, 0.5, 0], ["Ga", "4i", 0, 0.5, 0.3027]], "relaxed_in": "r²SCAN", "starting_structure": "a calculated one from the Alexandria database"}, "values": {"unscreened_plasma_energy_of_free_electrons_eV": 5.64, "least_unscreened_plasma_energy_over_polarisations_eV": 5.53, "polarisation_of_plasmon_and_onset": "none, as they are those of the mean ε", "lowest_plasmon_eV": 14.51, "interband_onset_eV": null, "reflectance_percent": {"450 nm": 66, "550 nm": 62, "633 nm": 65, "650 nm": 66}, "permittivity_at_633_nm": {"ε1": -7.0, "ε2": 33}, "dip_in_reflectance": {"wavelength_nm": 540, "reflectance_percent": 62}, "interband_ε2": {"0.5 eV": 55, "0.75 eV": 40, "1 eV": 36, "1.25 eV": 51, "1.5 eV": 54, "2 eV": 32, "3 eV": 25, "5 eV": 6.0}, "plasmonic_quality_−ε1/ε2_at_633_nm": 0.21, "colour_CIELAB": {"L*": 84, "a*": 3, "b*": -2, "C*": 4}, "sunlight_absorbed_by_an_opaque_piece_percent": 32, "daylight_through_a_10_nm_film_percent": 13, "width_of_hyperbolic_range_eV": 0.0, "absorption_of_a_small_sphere_in_water_um2_per_um3": {"400 to 700 nm": 8.5, "700 to 1350 nm": 3.0}, "mean_interband_ε2_from_800_to_2500_nm": 46}, "ground_state": {"method": "r²SCAN", "program": "dft", "energy_above_hull_meV_per_atom": 68, "magnetic_order": "none"}, "notes_on_the_results": {"notes": ["The free electrons' plasma energy is 5.64 eV (5.5 across c and 5.9 along c). The mean ε₁ first rises through zero at 0.96 eV, but with an ε₂ of 39 that is too damped to count as a plasmon. The lowest zero that is sharp, or has little loss, is the plasmon at 14.51 eV.", "Up to 8 eV, the mean ε₂ of the transitions between bands has a local peak of 57 at 1.4 eV. It is already over 1 at 0.3 eV, the lowest energy that is looked at, so no onset is given. A clear window, in which it stays under 1 just above the plasmon, is looked for only where the plasmon lies under 5 eV.", "The absorption of a small sphere of it in water has no strong, clear peak between 0.5 and 5 eV, but rises to 50 μm² per μm³ by 5 eV. The sphere's plasmon needs ε₁ near −3.5 and a small ε₂.", "From 0.85 eV to 1.06 eV, ε₁ is negative for one polarisation and positive for another. But to count as hyperbolic it has to be larger in size than ε₂ in both, and no such range is 0.05 eV wide. Within that stretch it comes nearest at 0.91 eV, where ε is −13 + 42i across c and 11 + 34i along c."]}, "run_times": {"this_property": ["r²SCAN single point with independent-particle optics (7 atoms, 512 k-points, 88 bands, k·p interpolation between the k-points): 89 s on 4 vCPUs (AMD EPYC)."]}}